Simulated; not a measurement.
{"formula": "La7Pt2Te2", "space_group": "Imm2", "property": "relaxed structure and formation energy", "method": {"name": "r²SCAN", "program": "dft", "known_error": "On alloys and other crystals with few anions or none in our tests, it missed measured formation enthalpies by 0.05 eV per atom and volumes by 1.5% on average. Its competing phases and elements may have used any of our builds. Put on one zero, their energies agreed within 0.13 meV per atom in nine of ten, but about one magnetic run in fifty ended in another state."}, "notes": ["A learned potential took the relaxation's first steps, and DFT finished it. No distortion of lower symmetry was looked for, except any that an order of spins or orbitals brings, so the crystal may be unstable against one.", "The values with spin–orbit coupling rest on a further run, with no atom moved and the spins started along c. All the others leave it out.", "The hull is built from a list of measured and predicted phases of these elements, in the same method. Most of those were relaxed by a learned potential and then loosely by DFT, which in a few left the potential's cell as it was.", "In our tests the cohesive energies of 22 transition metals missed by 0.4 eV per atom on average, and a compound carries its elements' errors in proportion.", "The states at the Fermi level are averaged over about 0.1 eV.", "A label such as La1 counts that element's sites, in the structure's order.", "The formation energy is relative to double hcp La, fcc Pt and trigonal Te.", "Our list of phases has no other structure of this formula, so none was compared.", "r²SCAN can give a metal moments that are too large, or that the real one lacks, and can choose the wrong order."], "caution": "Some of these results are doubtful; see the notes after them.", "structure": {"cell": {"a": 4.136, "b": 16.721, "c": 10.245}, "sites": [["La", "2a", 0, 0, 0], ["La", "4d", 0, 0.1283, 0.4147], ["La", "4d", 0, 0.3157, 0.6125], ["La", "4d", 0, 0.3524, 0.2582], ["Pt", "4d", 0, 0.2406, 0.9231], ["Te", "2a", 0, 0, 0.6698], ["Te", "2b", 0, 0.5, 0.757]], "relaxed_in": "r²SCAN", "before_relaxation": {"source": "a guess, made by putting other elements into another crystal's structure, and relaxing or resizing it with learned potentials", "space_group": "Imm2", "cell": {"a": 4.146, "b": 16.643, "c": 10.182}, "sites": [["La", "2a", 0, 0, 0], ["La", "4d", 0, 0.1247, 0.4111], ["La", "4d", 0, 0.3171, 0.6005], ["La", "4d", 0, 0.3526, 0.2574], ["Pt", "4d", 0, 0.2466, 0.9129], ["Te", "2a", 0, 0, 0.6688], ["Te", "2b", 0, 0.5, 0.7525]]}}, "values": {"formation_energy_eV_per_atom": -1.125, "energy_above_hull_meV_per_atom": 54, "cohesive_energy_eV_per_atom": 5.07, "band_gap_eV": 0.0, "states_at_fermi_level_per_eV_per_atom": 0.86, "unenhanced_sommerfeld_coefficient_mJ_per_K2_per_mol_of_atoms": 2.02, "density_g_per_cm3": 7.58, "volume_Å3_per_atom": 32.2, "magnetic_order": "ferrimagnetic", "kind_of_order_is_decided_in_this_method": false, "net_moment_μB_per_formula_unit": 0.07, "formation_energy_with_spin_orbit_eV_per_atom": -1.116, "band_gap_with_spin_orbit_eV": 0.0, "states_at_fermi_level_with_spin_orbit_per_eV_per_atom": 0.85, "dimensions_of_bonding": 3, "is_polar": true, "nearest_neighbours_Å": {"La–Pt": 2.99, "La–Te": 3.34}, "neighbours": {"La1": "3 Te (2 at 3.35 and 1 at 3.38 Å), 10 La (4 at 3.89, 4 at 4.06 and 2 at 4.14 Å) and 2 Pt at 4.10 Å", "La2": "2 Pt at 3.02 Å (87° apart), 3 Te (1 at 3.38 and 2 at 3.39 Å) and 3 La (1 at 3.73 and 2 at 3.84 Å)", "La3": "3 Pt (2 at 2.99 and 1 at 3.42 Å, the nearest two 88° apart), 1 Te at 3.42 Å and 8 La at 3.68 to 3.89 Å", "La4": "3 Pt (2 at 3.09 and 1 at 3.91 Å), 2 Te at 3.34 Å and 10 La at 3.68 to 4.14 Å", "Pt": "9 La (7 at 2.99 to 3.42 and 2 at 3.91 to 4.10 Å)", "Te1": "7 La (4 at 3.34 and 3 at 3.38 Å)", "Te2": "8 La (2 at 3.35, 4 at 3.39 and 2 at 3.42 Å)"}, "lowest_mixture_of_other_formulas": [{"formula": "La7Pt3", "space_group": "P6_3mc", "share_of_atoms": 0.606, "formation_energy_eV_per_atom": -0.844, "structure_is_from": "the Materials Project"}, {"formula": "LaTe", "space_group": "Fm-3m", "share_of_atoms": 0.364, "formation_energy_eV_per_atom": -1.836, "structure_is_from": "the Materials Project"}, {"formula": "La", "share_of_atoms": 0.03}], "energy_above_that_mixture_meV_per_atom": 54}, "notes_on_the_results": {"notes": ["A rougher run with slight opposed spins ended close enough in energy to parallel spins that those may not be the lowest, so the kind of order isn't decided.", "Through its 1 to 3 Te, each La shares a face with 0 to 1 La, edges with 0 to 2 La, and corners with 7 to 16 La (La–Te–La 69 to 149°). That count leaves out Pt."]}, "run_times": {"relaxation_and_ground_state": ["The learned potential PET-MAD, first guess at the structure, which DFT may not use (11 atoms): 9 s on 4 vCPUs (AMD EPYC).", "r²SCAN single point, 2 runs (11 atoms): 28 s (135 k-points, light settings) and 74 s (40 k-points, spin-polarised) on 4 vCPUs (AMD EPYC).", "r²SCAN single point, 9 runs: from 17 s (11 atoms, 288 k-points) to 4.0 min (22 atoms, 80 k-points, spin-polarised, light settings) on 16 vCPUs, summing to 15 min.", "r²SCAN relaxation, 2 runs (11 atoms, 135 k-points): 28 s (6 steps) and 2.4 min (spin-polarised, 7 steps) on 16 vCPUs (AMD EPYC).", "r²SCAN single point with band energies (11 atoms, 288 k-points, bands at 119 k-points, spin-polarised): 2.3 min on 16 vCPUs (AMD EPYC).", "r²SCAN single point with density of states (11 atoms, 81 k-points, 648-point k-mesh for the density of states, spin-polarised): 85 s on 16 vCPUs (Intel Xeon).", "r²SCAN+SOC single point with density of states (11 atoms, 81 k-points, 648-point k-mesh for the density of states): 3.7 min on 16 vCPUs (AMD EPYC).", "Together these used 6.8 vCPU-hours."]}}